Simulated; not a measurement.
{"formula": "NaGaCr4S8", "space_group": "F-43m", "property": "refractive index and optical absorption", "method": {"name": "r²SCAN by independent particles, moved to HSE06's gap, without excitons, local fields, phonons or spin–orbit coupling", "program": "dft", "known_error": "We have no test on magnets, and in our tests on 54 other crystals with direct gaps over 1.2 eV, it missed the refractive index measured below the gap by 3% on average."}, "notes": ["In a magnet one shift for all transitions is crude, and those within an ion's own shell, which colour many such crystals, are missing. Its magnetic order, with its orbitals, has less symmetry than the given structure, and so adds to any difference between polarisations. Domains, or warmth, would average that part out.", "HSE06 can open a false gap in a magnetic chalcogenide, pnictide or intermetallic compound of V, Cr, Fe, Co or Ni that is really a metal, or make a real gap far too wide: in one of our tests three times the measured one.", "The onsets share the error of HSE06's gap. In our tests on 44 magnetic insulators of 3d metals, HSE06 missed the measured gap, mostly an edge of absorption, by 0.7 eV on average, and was usually too wide.", "The remaining notes are on the crystal's structure and ground state.", "r²SCAN can choose the wrong magnetic order, or give one to a crystal that really has none."], "caution": "Some of these results are doubtful; see the notes after them.", "values": {"refractive_index_at_long_wavelengths": 2.75, "electronic_permittivity": 7.57, "refractive_index_at_589_nm": 3.14, "abbe_number": null, "onset_of_direct_absorption_at_1_per_μm_eV": 2.28, "onset_above_band_gap_eV": 0.06, "onset_of_direct_absorption_at_10_per_μm_eV": 2.66, "direct_absorption_at_589_nm_per_μm": 0, "efficiency_of_an_ideal_solar_cell_0.5_μm_thick_by_direct_absorption_percent": 16.1}, "structure": {"cell": {"a": 10.188}, "sites": [["Na", "4a", 0, 0, 0], ["Ga", "4c", 0.25, 0.25, 0.25], ["Cr", "16e", 0.6289, 0.6289, 0.6289], ["S", "16e", 0.3827, 0.3827, 0.3827], ["S", "16e", 0.8583, 0.8583, 0.8583]], "relaxed_in": "r²SCAN", "starting_structure": "a calculated one, made by putting other elements into a structure from the Materials Project or the Crystallography Open Database and relaxing it with the learned potential PET-OMat"}, "ground_state": {"method": "r²SCAN", "program": "dft", "energy_above_hull_meV_per_atom": 25, "magnetic_order": "antiferromagnetic"}, "notes_on_the_results": {"notes": ["Every transition is moved up by 0.52 eV, which makes the least direct gap 2.22 eV, as in HSE06. That is also its band gap.", "The transition across r²SCAN's least direct gap is weak: its Kane energy 2|p|²/m is 0.95 eV, as a mean over polarisations. That is summed over the 3 transitions within about 0.03 eV of the lowest. The first transition at that point whose mean Kane energy is 1 eV or more lies 1.35 eV higher.", "Some polarisation reaches 1 per μm at 2.23 eV, and at 2.38 eV all of them do, a spread of 0.16 eV.", "Up to 9 eV, the mean ε₂, smoothed by 0.1 eV, has peaks of 7.9 at 3.1 eV and 9.0 at 4.4 eV.", "The mean index rises by 0.5775 from 656 to 486 nm, for an Abbe number of 3.7, which doesn't count, since the crystal absorbs at or near those wavelengths.", "Sunlight (AM1.5G) offers 10.3 mA/cm² above the band gap of 2.22 eV, of which a film 500 nm thick on a mirror, with no reflection at its front, absorbs 9.2. With only the radiative loss of a perfect absorber with that gap, a film's efficiency would be 16.1%.", "The order of its spins splits polarisations that the given structure makes alike, so the spread of the onsets is unsure, and the birefringence may owe something to that order.", "The remaining notes are on the crystal's structure and ground state.", "Without a U, the gap in r²SCAN of a compound with moments on an open d shell can be several times too narrow."]}, "run_times": {"this_property": ["HSE06 single point with band energies (28 atoms, 18 k-points, bands at 4 k-points, spin-polarised): 80 s on 16 vCPUs (Intel Xeon).", "r²SCAN single point with independent-particle optics (28 atoms, 108 k-points, 269 bands, k·p interpolation between the k-points, spin-polarised): 2.5 min on 16 vCPUs (Intel Xeon).", "r²SCAN single point with independent-particle optics (28 atoms, 108 k-points, 1 k-point for the optics, 84 empty bands, spin-polarised): 2.5 min on 16 vCPUs (Intel Xeon).", "Together these used 1.7 vCPU-hours."]}}